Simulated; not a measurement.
{"formula": "C18H13Cl2NO3", "space_group": "P-1", "property": "relaxed structure and formation energy", "method": {"name": "r²SCAN+rVV10", "program": "dft", "known_error": "On molecular and organic crystals with hydrogen in our tests, none with a Hubbard U, it put 14 formation energies 0.1 eV per atom below their measured enthalpies, and made volumes 5% too small, on average. Its competing phases and elements may have used any of our builds. Put on one zero, their energies agreed within 0.13 meV per atom in nine of ten, but about one magnetic run in fifty ended in another state."}, "notes": ["The hull is built from a list of measured and predicted phases of these elements, in the same method. Most of those were relaxed by a learned potential and then loosely by DFT, which in a few left the potential's cell as it was.", "The formation energy leaves out zero-point energy, which matters with so much hydrogen.", "The cohesive energy is relative to free atoms, and not to free molecules.", "An organic compound can lie far above the hull and still keep, since its bonds change only over high barriers.", "The groups are judged by their atoms' distances, and leave out bonds to metals.", "A label such as C1 counts that element's sites, in the structure's order.", "The formation energy is relative to graphite, H₂ molecules, O₂ molecules, N₂ molecules and Cl₂ molecules.", "Our list of phases has no other structure of this formula, so none was compared.", "In a crystal of molecules, the gap in r²SCAN+rVV10 was typically 35 to 45% narrower than by G₀W₀ in our tests."], "values": {"formation_energy_eV_per_atom": -0.168, "energy_above_hull_meV_per_atom": 272, "cohesive_energy_eV_per_atom": 5.17, "band_gap_eV": 2.92, "gap_is_direct": false, "least_direct_gap_eV": 2.95, "density_g_per_cm3": 1.58, "volume_Å3_per_atom": 10.31, "magnetic_order": "none", "covalent_groups_of_non_metals_per_formula_unit": {"C18H13Cl2NO3": 1}, "dimensions_of_bonding": 0, "is_polar": false, "nearest_neighbours_Å": {"C–H": 1.08, "C–O": 1.22, "C–N": 1.3, "C–C": 1.37, "C–Cl": 1.73}, "neighbours": {"C1, C2, C9, C14, C15, C16, C17 and C18": "1 H at 1.08 to 1.09 Å and 2 C at 1.38 to 1.40 Å (C–C–C 118 to 120°)", "C3": "3 H at 1.09 Å and 1 C at 1.50 Å", "C4 and C7": "2 C at 1.38 to 1.39 Å (122° apart) and 1 Cl at 1.73 to 1.74 Å", "C5": "2 H at 1.09 Å (109° apart), 1 O at 1.45 Å and 1 C at 1.50 Å (O–C–C 106°)", "C6 and C13": "3 C at 1.40 to 1.45 Å", "C8": "1 O at 1.36 Å and 2 C at 1.37 and 1.45 Å", "C10": "2 O at 1.22 and 1.33 Å (124° apart) and 1 C at 1.47 Å", "C11": "2 C at 1.37 and 1.47 Å and 1 N at 1.38 Å", "C12": "1 N at 1.30 Å, 1 O at 1.37 Å and 1 C at 1.45 Å", "H1, H2, H3, H4, H5, H6, H7, H8, H9, H10, H11, H12 and H13": "1 C at 1.08 to 1.09 Å", "O1 and O2": "2 C at 1.33 to 1.45 Å (105 to 117° apart)", "O3": "1 C at 1.22 Å", "N": "2 C at 1.30 and 1.38 Å (105° apart)", "Cl1 and Cl2": "1 C at 1.73 to 1.74 Å"}, "lowest_mixture_of_other_formulas": [{"formula": "C", "share_of_atoms": 0.473}, {"formula": "(H3O)Cl·2H2O", "space_group": "Cc", "share_of_atoms": 0.297, "formation_energy_eV_per_atom": -1.036, "structure_is_from": "the Materials Project"}, {"formula": "NH4Cl", "space_group": "P-43m", "share_of_atoms": 0.162, "formation_energy_eV_per_atom": -0.706, "structure_is_from": "the Materials Project"}, {"formula": "CH4", "space_group": "I-43m", "share_of_atoms": 0.068, "formation_energy_eV_per_atom": -0.258, "structure_is_from": "the Materials Project"}], "energy_above_that_mixture_meV_per_atom": 272}, "structure": {"cell": {"a": 7.085, "b": 9.224, "c": 13.114, "alpha": 108.39, "beta": 91.65, "gamma": 108.6}, "sites": [["C", "2i", 0.0209, 0.1408, 0.418], ["C", "2i", 0.0192, 0.9666, 0.2345], ["C", "2i", 0.0124, 0.4516, 0.7314], ["C", "2i", 0.0944, 0.034, 0.3443], ["C", "2i", 0.0909, 0.5312, 0.8506], ["C", "2i", 0.1326, 0.9886, 0.8032], ["C", "2i", 0.1343, 0.8209, 0.6216], ["C", "2i", 0.2063, 0.0458, 0.9184], ["C", "2i", 0.213, 0.8844, 0.7307], ["C", "2i", 0.2245, 0.8037, 0.9732], ["C", "2i", 0.2534, 0.9748, 0.9886], ["C", "2i", 0.3198, 0.2251, 0.0803], ["C", "2i", 0.3873, 0.3853, 0.1627], ["C", "2i", 0.404, 0.5243, 0.1368], ["C", "2i", 0.4451, 0.4005, 0.2698], ["C", "2i", 0.4569, 0.3078, 0.6776], ["C", "2i", 0.4812, 0.6769, 0.2167], ["C", "2i", 0.4767, 0.4463, 0.6512], ["H", "2i", -0.0171, 0.4854, 0.9007], ["H", "2i", 0.0172, 0.6789, 0.2929], ["H", "2i", 0.0818, 0.1925, 0.5034], ["H", "2i", 0.0846, 0.8876, 0.1793], ["H", "2i", 0.1275, 0.5306, 0.2873], ["H", "2i", 0.1218, 0.5013, 0.6835], ["H", "2i", 0.2328, 0.5175, 0.8714], ["H", "2i", 0.3353, 0.8548, 0.7598], ["H", "2i", 0.3576, 0.5139, 0.0546], ["H", "2i", 0.3963, 0.1881, 0.6155], ["H", "2i", 0.4294, 0.2919, 0.2894], ["H", "2i", 0.4296, 0.4347, 0.5686], ["H", "2i", 0.4895, 0.7831, 0.196], ["O", "2i", 0.1249, 0.7035, 0.8758], ["O", "2i", 0.2456, 0.2059, 0.9775], ["O", "2i", 0.2814, 0.76, 0.0429], ["N", "2i", 0.3271, 0.0912, 0.0901], ["Cl", "2i", 0.23, 0.689, 0.5317], ["Cl", "2i", 0.2924, 0.9878, 0.3906]], "relaxed_in": "r²SCAN+rVV10", "before_relaxation": {"source": "a measured one from the Crystallography Open Database", "space_group": "P-1", "cell": {"a": 7.422, "b": 9.371, "c": 13.52, "alpha": 109.06, "beta": 94.1, "gamma": 108.6}, "sites": [["C", "2i", 0.0077, 0.1403, 0.4109], ["C", "2i", 0.0087, 0.9769, 0.2306], ["C", "2i", 0.024, 0.4512, 0.7362], ["C", "2i", 0.0801, 0.0404, 0.3393], ["C", "2i", 0.0972, 0.5331, 0.8536], ["C", "2i", 0.14, 0.983, 0.8074], ["C", "2i", 0.143, 0.8247, 0.6294], ["C", "2i", 0.2129, 0.0417, 0.9226], ["C", "2i", 0.219, 0.8857, 0.7371], ["C", "2i", 0.2239, 0.8049, 0.9771], ["C", "2i", 0.2544, 0.9747, 0.9921], ["C", "2i", 0.3234, 0.224, 0.0826], ["C", "2i", 0.3883, 0.3862, 0.1647], ["C", "2i", 0.4045, 0.5221, 0.1399], ["C", "2i", 0.4405, 0.4054, 0.2708], ["C", "2i", 0.4715, 0.3073, 0.6762], ["C", "2i", 0.4748, 0.6744, 0.2195], ["C", "2i", 0.4891, 0.4415, 0.6508], ["H", "2i", 0.0011, 0.4898, 0.8916], ["H", "2i", 0.0036, 0.6629, 0.2841], ["H", "2i", 0.0585, 0.1828, 0.4837], ["H", "2i", 0.0589, 0.9089, 0.184], ["H", "2i", 0.0921, 0.5313, 0.2826], ["H", "2i", 0.1207, 0.495, 0.6997], ["H", "2i", 0.215, 0.5167, 0.8737], ["H", "2i", 0.3216, 0.8621, 0.7624], ["H", "2i", 0.368, 0.5104, 0.0696], ["H", "2i", 0.4234, 0.2045, 0.6229], ["H", "2i", 0.4279, 0.3153, 0.2887], ["H", "2i", 0.4532, 0.4288, 0.5802], ["H", "2i", 0.4858, 0.765, 0.2026], ["O", "2i", 0.1354, 0.7042, 0.8791], ["O", "2i", 0.2547, 0.2029, 0.9803], ["O", "2i", 0.2715, 0.7649, 0.0461], ["N", "2i", 0.3268, 0.0933, 0.0938], ["Cl", "2i", 0.2365, 0.6997, 0.5407], ["Cl", "2i", 0.2715, 0.9968, 0.3872]]}}, "measured": ["Measured at an unlisted temperature: a = 7.422 Å, b = 9.371 Å, c = 13.520 Å, α = 109.06°, β = 94.10° and γ = 108.60° (Chem.Commun., 2014; COD 7112124). The relaxed volume is 7.7% smaller. In the measured cell, the relaxed fractional coordinates put every atom but H within 0.21 Å of its measured place, and every H within 0.32 Å. A measured place of H is often rough, above all where it was found with X-rays, which hardly see H and put it too near the atom that it is bonded to."], "notes_on_the_results": {"notes": ["DFT reaches this structure both by itself and after a learned potential has taken the relaxation's first steps. No distortion of lower symmetry was looked for, except any that an order of spins or orbitals brings, so the crystal may be unstable against one.", "Its volume ends 8% smaller than in the measured structure from which it began. The calculation leaves out thermal and zero-point expansion.", "The strongest bonds, judged by their lengths, form separate C₁₈H₁₃O₃NCl₂ groups, and the shortest contact between those is H–O at 2.37 Å. Between atoms other than H it is C–O at 3.07 Å.", "No moments survive from a start with parallel spins.", "The band gap is indirect, from a point near k = (0.35, −0.37, 0.11) to the zone-boundary point k = (0, 0.5, 0). The least direct gap lies at a point near k = (0.15, −0.35, 0.05). Here k is in the reciprocal axes of the conventional cell."]}, "run_times": {"relaxation_and_ground_state": ["The learned potential PET-MAD, first guess at the structure, which DFT may not use (74 atoms): 58 s on 4 vCPUs (AMD EPYC).", "r²SCAN+rVV10 single point, 2 runs (74 atoms, 12 k-points, spin-polarised): 42 to 43 s each on 16 vCPUs (Intel Xeon).", "r²SCAN+rVV10 relaxation, 5 runs (74 atoms): from 23 s (18 k-points, 2 steps) to 2.0 min (12 k-points, 15 steps) on 16 vCPUs (Intel Xeon), summing to 5.0 min.", "r²SCAN+rVV10 single point with band energies, 3 runs (74 atoms, 18 k-points): from 37 s (bands at 95 k-points) to 70 s (bands at 52 k-points) on 16 vCPUs, summing to 2.4 min.", "Together these used 2.4 vCPU-hours."]}}